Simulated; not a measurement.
{"formula": "AgGa2Al2", "space_group": "R-3m", "property": "relaxed structure and formation energy", "method": {"name": "r²SCAN", "program": "dft", "known_error": "On alloys and other crystals with few anions or none in our tests, it missed measured formation enthalpies by 0.05 eV per atom and volumes by 1.5% on average. Its competing phases and elements may have used any of our builds. Put on one zero, their energies agreed within 0.13 meV per atom in nine of ten, but about one magnetic run in fifty ended in another state."}, "notes": ["A learned potential took the relaxation's first steps, and DFT finished it. No distortion of lower symmetry was looked for, except any that an order of spins or orbitals brings, so the crystal may be unstable against one.", "The hull is built from a list of measured and predicted phases of these elements, in the same method. Most of those were relaxed by a learned potential and then loosely by DFT, which in a few left the potential's cell as it was.", "In our tests the cohesive energies of 22 transition metals missed by 0.4 eV per atom on average, and a compound carries its elements' errors in proportion.", "The states at the Fermi level are averaged over about 0.1 eV.", "The formation energy is relative to fcc Ag, α-Ga and fcc Al.", "Our list of phases has no other structure of this formula, so none was compared."], "values": {"formation_energy_eV_per_atom": 0.084, "energy_above_hull_meV_per_atom": 101, "cohesive_energy_eV_per_atom": 3.06, "band_gap_eV": 0.0, "states_at_fermi_level_per_eV_per_atom": 0.35, "unenhanced_sommerfeld_coefficient_mJ_per_K2_per_mol_of_atoms": 0.83, "density_g_per_cm3": 5.91, "volume_Å3_per_atom": 16.94, "magnetic_order": "none", "dimensions_of_bonding": 3, "is_polar": false, "nearest_neighbours_Å": {"Ag–Al": 2.84, "Ga–Al": 2.85}, "neighbours": {"Ag": "6 Al at 2.84 Å and 6 Ag at 2.89 Å [cuboctahedron]", "Ga": "3 Al at 2.85 Å and 9 Ga (6 at 2.89 and 3 at 3.00 Å) [cuboctahedron]", "Al": "3 Ag at 2.84 Å, 3 Ga at 2.85 Å and 6 Al at 2.89 Å [anticuboctahedron]"}, "lowest_mixture_of_other_formulas": [{"formula": "AgAl", "space_group": "Pmmn", "share_of_atoms": 0.4, "formation_energy_eV_per_atom": -0.043, "structure_is_from": "Alexandria"}, {"formula": "Ga", "share_of_atoms": 0.4}, {"formula": "Al", "share_of_atoms": 0.2}], "energy_above_that_mixture_meV_per_atom": 101}, "structure": {"cell": {"a": 2.892, "c": 35.083}, "sites": [["Ag", "3a", 0, 0, 0], ["Ga", "6c", 0, 0, 0.1312], ["Al", "6c", 0, 0, 0.3988]], "relaxed_in": "r²SCAN", "before_relaxation": {"source": "a calculated one from the Alexandria database", "space_group": "R-3m", "cell": {"a": 2.931, "c": 35.891}, "sites": [["Ag", "3a", 0, 0, 0], ["Ga", "6c", 0, 0, 0.1294], ["Al", "6c", 0, 0, 0.3974]]}}, "notes_on_the_results": {"notes": ["No moments survive from a start with parallel spins."]}, "run_times": {"relaxation_and_ground_state": ["The learned potential PET-MAD, first guess at the structure, which DFT may not use (5 atoms): 12 s on 4 vCPUs (AMD EPYC).", "r²SCAN single point, 3 runs (5 atoms): from 6 s (400 k-points, light settings) to 9 s (400 k-points, spin-polarised, light settings) on 4 vCPUs (AMD EPYC), summing to 22 s.", "r²SCAN relaxation (5 atoms, 578 k-points, 6 steps): 19 s on 4 vCPUs (AMD EPYC).", "r²SCAN relaxation (5 atoms, 1,323 k-points, 12 steps): 14 s on 16 vCPUs (AMD EPYC).", "r²SCAN single point with band energies (5 atoms, 675 k-points, bands at 280 k-points): 15 s on 4 vCPUs (AMD EPYC).", "Together these used 8.3 vCPU-minutes."]}}